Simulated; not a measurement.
{"formula": "AgPtF4", "space_group": "I4/mcm", "property": "magnetic ordering temperature, exchange couplings and magnons", "method": {"name": "r²SCAN fit to collinear orders' energies, with a classical Monte Carlo", "program": "The DFT code and UppASD 6.0.2", "known_error": "On insulators in our tests, it came within a quarter of the measured ordering temperature for 8 of 17, and was mostly too high."}, "notes": ["These values belong to the calculated collinear order, which may well not be the real one, and another order would have others.", "The couplings are from the energies of collinear orders, with the relaxed crystal held. 14 runs were made, in cells of up to 24 atoms. The k-meshes have 60 to 147 points.", "The Curie–Weiss temperature is much rougher than an ordering temperature, and can have the wrong sign where couplings compete.", "A coupling's neighbours are the number of such pairs that an atom of its first site has, on average.", "With the same couplings, quantum spins S would have mean-field and Curie–Weiss temperatures (S + 1)/S times as large as these classical ones.", "The values leave out spin–orbit coupling.", "The remaining notes are on the crystal's structure and ground state.", "The ground state's two gaps alone don't show whether spin–orbit coupling has inverted the bands.", "The magnetic orders were compared without spin–orbit coupling, which is strong on Pt, and can change which is lowest.", "r²SCAN can choose the wrong magnetic order, or give one to a crystal that really has none."], "caution": "Some of these results are doubtful; see the notes after them.", "structure": {"cell": {"a": 5.513, "c": 11.116}, "sites": [["Ag", "4a", 0, 0, 0.25], ["Pt", "4d", 0, 0.5, 0], ["F", "16l", 0.1873, 0.6873, 0.1174]], "relaxed_in": "r²SCAN", "starting_structure": "a calculated one from the Open Quantum Materials Database"}, "values": {"neel_temperature_K": null, "mean_field_temperature_K": null, "curie_weiss_temperature_K": 28, "model_keeps_the_order": null, "magnon_bandwidth_meV": null, "mean_spins_with_what_they_induce_μB": {"Pt": 1.0}, "chief_couplings": [{"pair": "Pt–Pt", "distance_Å": 3.9, "neighbours": 4, "spins": "parallel", "J_meV": 3.2}, {"pair": "Pt–Pt", "distance_Å": 5.51, "neighbours": 4, "spins": "parallel", "J_meV": 0.05}, {"pair": "Pt–Pt", "distance_Å": 5.56, "neighbours": 2, "spins": "opposed", "J_meV": -0.36}, {"pair": "Pt–Pt", "distance_Å": 6.79, "neighbours": 4, "spins": "opposed", "J_meV": 0.03}, {"pair": "Pt–Pt", "distance_Å": 7.8, "neighbours": 2, "spins": "parallel", "J_meV": -2.13}, {"pair": "Pt–Pt", "distance_Å": 7.83, "neighbours": 8, "spins": "opposed", "J_meV": -0.11}]}, "ground_state": {"method": "r²SCAN", "program": "dft", "energy_above_hull_meV_per_atom": 89, "magnetic_order": "antiferromagnetic"}, "notes_on_the_results": {"notes": ["They are fitted to E = −Σ J e·e over pairs of unit vectors, so a positive J favours parallel spins. There are 7 couplings, out to 7.8 Å, which take in those of longer bonds. Of the couplings, 1 is too small to tell from none, and taken as none. The fit has no separate term for one bond within that reach, at 7.80 Å, so its coupling is either missing or taken in by others. The fit misses the energies by 0.05 meV per spin, where those energies span 14 meV per spin.", "All of one atom's couplings add up to: Pt +10.2 meV. In such a sum each counts as positive where it favours this order. In the model, parallel spins lie 1.5 meV per spin above this order, with the structure held.", "Cooled in UppASD, the model ends in a spiral or canted state, 0.08 meV per spin below this order. That gain is 1.5% of the cooled state's energy. In that state the Pt–Pt pairs at 3.90 Å that are parallel in this order have a mean cosine of +0.84, and the Pt–Pt pairs at 7.80 Å that are parallel in this order have a mean cosine of +0.42. The gain is under twice what the fit misses its own energies by, so it doesn't show which state is really lower.", "In a classical Monte Carlo (UppASD) the cooled state orders at 11 K, against 40 K in mean field. Since that state isn't the collinear order that was calculated, neither of its temperatures is given as a value.", "The remaining notes are on the crystal's structure and ground state.", "Without a U, the gap in r²SCAN of a compound with moments on an open d shell can be several times too narrow."]}, "run_times": {"this_property": ["r²SCAN single point, 5 runs (spin-polarised): from 16 s (12 atoms, 147 k-points) to 42 s (24 atoms, 64 k-points) on 4 vCPUs (AMD EPYC), summing to 2.5 min.", "r²SCAN single point, 9 runs (24 atoms, spin-polarised): from 10 s (60 k-points) to 51 s (64 k-points) on 16 vCPUs, summing to 2.7 min.", "UppASD, classical Heisenberg Monte Carlo temperature scan with the model's ground state (4 spins and 48 couplings per cell, supercells of some thousands of spins): 36 s on 16 vCPUs (AMD EPYC).", "Together these used 63 vCPU-minutes."]}}